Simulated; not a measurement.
{"formula": "LaEu4O5", "space_group": "I4/mmm", "property": "band gap", "method": {"name": "HSE06, without phonons or spin–orbit coupling", "program": "dft", "known_error": "In our tests HSE06 left no gap in two magnets that are measured to have one of about 1 eV or more."}, "notes": ["The calculation keeps the crystal's symmetry, so it could miss a gap that needs orbitals or charges to order, or atoms to pair.", "The remaining notes are on the crystal's structure and ground state.", "r²SCAN puts Eu's filled 4f levels too high, which narrows the gap of a compound of divalent Eu or closes it, and its volume can be 5% too small.", "Without a U, r²SCAN can turn an insulating oxide or halide with moments into a metal.", "r²SCAN can choose the wrong magnetic order in a metal."], "caution": "The crystal's structure or ground state is in some doubt; see the notes after the results.", "structure": {"cell": {"a": 3.585, "c": 25.32}, "sites": [["La", "2a", 0, 0, 0], ["Eu", "4e", 0, 0, 0.2005], ["Eu", "4e", 0, 0, 0.3981], ["O", "2b", 0, 0, 0.5], ["O", "4e", 0, 0, 0.1005], ["O", "4e", 0, 0, 0.2998]], "relaxed_in": "r²SCAN", "starting_structure": "a calculated one, made by putting other elements into a structure from the Materials Project or the Crystallography Open Database and relaxing it with the learned potential PET-OMat"}, "values": {"band_gap_eV": 0.0}, "ground_state": {"method": "r²SCAN", "program": "dft", "energy_above_hull_meV_per_atom": 10, "band_gap_eV": 0.0, "magnetic_order": "antiferromagnetic", "kind_of_order_is_decided_in_this_method": false}, "notes_on_the_results": {"notes": ["The remaining notes are on the crystal's structure and ground state.", "The magnetic order is undecided, since the lowest states are too close to rank with confidence."]}, "run_times": {"this_property": ["HSE06 single point with band energies, 2 runs (20 atoms, 98 k-points, bands at 7 k-points, spin-polarised): 1.8 to 2.2 min each on 32 vCPUs (AMD EPYC).", "PBEsol+U single point, 2 runs (20 atoms, 16 k-points, spin-polarised): 10 to 17 s each on 4 vCPUs (AMD EPYC 9R45).", "PBEsol+U search for the lowest filling of the orbitals (20 atoms, 16 k-points, spin-polarised, light settings): 1.9 min on 4 vCPUs (Intel Xeon 6975P-C).", "Together these used 2.3 vCPU-hours."]}}